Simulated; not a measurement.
{"formula": "FePd8", "space_group": "I4/mmm", "property": "magnetocrystalline anisotropy and orbital moments", "method": {"name": "r²SCAN with spin–orbit coupling, in the projected form, by second variation, summed by tetrahedra", "program": "dft", "known_error": "On 20 ferromagnetic metals in our tests, given their measured structures and orders, it had the measured easy direction for 16 and the anisotropy constant within a factor of two for 10, but another order can reverse its sign. r²SCAN has no unique form for spins that can tilt. On 60 random magnets with small cells, in the DFT code but with smearing, older PAW data and coarser k-meshes, the spin–orbit part in its multicollinear form, which we trust less, differed from the projected form's by a median of 21%, and had the other sign for 6. In the projected form, second variation came within 10% of self-consistent runs for 56 of the 58 of those that had both."}, "notes": ["The anisotropy field is 2K/M, the magnetic hardness is √(K/μ₀M²), and the bound on the energy product is for a coercivity as large as that field.", "The anisotropy is for 0 K, and includes the dipolar energy. We haven't tested the orbital moments against measurements.", "An element's sites are numbered as they come in the structure.", "The remaining notes are on the crystal's structure and ground state.", "r²SCAN can give a metal moments that are too large, or that the real one lacks, and can choose the wrong order."], "values": {"anisotropy_constant_MJ_per_m3": 0.13, "anisotropy_energy_meV_per_magnetic_atom": 0.11, "easy_axis": "c", "direction_is_clear_of_the_k_point_error": true, "anisotropy_field_T": 0.61, "magnetic_hardness_parameter": 0.75, "bound_on_the_energy_product_kJ_per_m3": 60, "spin_magnetisation_T": 0.55, "orbital_moments_μB": {"spins along c": {"Fe": 0.062, "Pd1": 0.036, "Pd2": 0.042}, "spins along a": {"Fe": 0.062, "Pd1": 0.034, "Pd2": 0.043}}}, "structure": {"cell": {"a": 8.248, "c": 3.885}, "sites": [["Fe", "2a", 0, 0, 0], ["Pd", "8h", 0.337, 0.337, 0], ["Pd", "8i", 0.3293, 0, 0]], "relaxed_in": "r²SCAN", "starting_structure": "a calculated one from the Open Quantum Materials Database"}, "ground_state": {"method": "r²SCAN", "program": "dft", "energy_above_hull_meV_per_atom": 0, "magnetic_order": "ferromagnetic"}, "notes_on_the_results": {"notes": ["Spin–orbit coupling is added to the collinear state by second variation. In r²SCAN the spin moments within atomic spheres are Fe 3.60, Pd1 0.36, Pd2 0.37 μB. The magnetic atoms are taken to be those of Fe.", "The easy axis is c. Spins at right angles to it, along a, cost 0.111 meV per magnetic atom more, so K = 0.134 MJ/m³, to within about 0.048 from the k-points and how they are summed.", "In meV per magnetic atom, the energy along a less that along c is made of +0.116 from spin–orbit coupling in second variation with smearing, −0.025 from removing the smearing and +0.020 from the dipolar fields between the atoms (without a sample's shape). Half the change in each element's spin–orbit energy is Fe +0.003, Pd +0.105. That splits what two elements cause together equally between them, and would add up to the first part if second order were exact.", "Orbital moments are means over a site's atoms, projected on orthogonalised (Löwdin) atomic orbitals, in second variation, and positive where parallel to the atom's spin.", "The dipolar part is summed over the spin density of the run without spin–orbit coupling. It leaves out each atom's field on itself, taking an atom to be all the points that lie nearest to it.", "In its projected form, r²SCAN sees the spin density only along the direction that is being tested, so a tilt of the spins away from that direction has no exchange field.", "The finest k-mesh has 9,720 points. The directions' energies are summed on it by tetrahedra, which have no smearing but converge more slowly with the k-mesh. The density, the spin and orbital moments and the elements' shares have a Gaussian smearing of 0.1 eV. The PAW data and the cutoff, of 561 eV, are the defaults of the DFT code."]}, "run_times": {"this_property": ["r²SCAN single point (9 atoms, 360 k-points, spin-polarised): 23 s on 4 vCPUs (Intel Xeon).", "NumPy and SciPy, dipolar sum over the spin density: 6 s on 4 vCPUs (Intel Xeon).", "r²SCAN single point with force-theorem magnetic anisotropy, continued from the converged state, 2 runs (9 atoms, 360 k-points, spin-polarised): 3.8 min (2,880-point k-mesh for the non-self-consistent bands) and 11 min (9,720-point k-mesh for the non-self-consistent bands) on 4 vCPUs (Intel Xeon).", "Together these used 61 vCPU-minutes."]}}